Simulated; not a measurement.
{"formula": "TaFe2Ni9", "space_group": "P4/mmm", "property": "relaxed structure and formation energy", "method": {"name": "r²SCAN", "program": "dft", "known_error": "On magnetic metals in our tests, it missed measured formation enthalpies by 0.08 eV per atom and volumes by 2% on average. Its competing phases and elements may have used any of our builds. Put on one zero, their energies agreed within 0.13 meV per atom in nine of ten, but about one magnetic run in fifty ended in another state."}, "notes": ["A learned potential took the relaxation's first steps, and DFT finished it. No distortion of lower symmetry was looked for, except any that an order of spins or orbitals brings, so the crystal may be unstable against one.", "The values with spin–orbit coupling rest on a further run, with no atom moved and the spins started along c. All the others leave it out.", "The hull is built from a list of measured and predicted phases of these elements, in the same method. Most of those were relaxed by a learned potential and then loosely by DFT, which in a few left the potential's cell as it was.", "In our tests the cohesive energies of 22 transition metals missed by 0.4 eV per atom on average, and a compound carries its elements' errors in proportion.", "The states at the Fermi level are averaged over about 0.1 eV.", "A label such as Ni1 counts that element's sites, in the structure's order.", "The formation energy is relative to bcc Ta, ferromagnetic bcc Fe and ferromagnetic fcc Ni.", "Our list of phases has no other structure of this formula, so none was compared.", "r²SCAN puts the magnetic metals Cr, Fe and Co too low in energy beside many of their compounds, so one that has been made can seem unstable, most of all where that element is among its competing phases. In our tests, the formation energies of CoSb, Co₂P, Zr₂Co, HfCo₂, FeGe, FeSi and Cr₃Si lay about 0.1 to 0.2 eV per atom above measured ones, but those of Pt's alloys with Cr or Fe (CrPt₃, FePt, FePt₃ and Fe₃Pt) lay about as far below.", "r²SCAN can give a metal moments that are too large, or that the real one lacks, and can choose the wrong order."], "caution": "Some of these results are doubtful; see the notes after them.", "values": {"formation_energy_eV_per_atom": -0.176, "energy_above_hull_meV_per_atom": 25, "cohesive_energy_eV_per_atom": 5.11, "band_gap_eV": 0.0, "states_at_fermi_level_per_eV_per_atom": 0.49, "unenhanced_sommerfeld_coefficient_mJ_per_K2_per_mol_of_atoms": 1.14, "density_g_per_cm3": 10.09, "volume_Å3_per_atom": 11.25, "magnetic_order": "antiferromagnetic", "kind_of_order_is_decided_in_this_method": false, "net_moment_μB_per_formula_unit": 0.0, "formation_energy_with_spin_orbit_eV_per_atom": -0.177, "band_gap_with_spin_orbit_eV": 0.0, "states_at_fermi_level_with_spin_orbit_per_eV_per_atom": 0.49, "dimensions_of_bonding": 3, "is_polar": false, "nearest_neighbours_Å": {"Fe–Ni": 2.46, "Ni–Ni": 2.49, "Ta–Ni": 2.52}, "neighbours": {"Ta": "12 Ni (4 at 2.52 and 8 at 2.56 Å) [cuboctahedron]", "Fe": "12 Ni (4 at 2.46 and 8 at 2.52 Å) [cuboctahedron]", "Ni1": "4 Ta at 2.52 Å and 8 Ni at 2.56 Å [cuboctahedron]", "Ni2": "4 Fe at 2.46 Å and 8 Ni (4 at 2.49 and 4 at 2.52 Å) [cuboctahedron]", "Ni3": "8 Ni at 2.49 Å and 4 Fe at 2.52 Å [cuboctahedron]", "Ni4": "8 Ni (2 at 2.49, 4 at 2.52 and 2 at 2.56 Å), 2 Fe at 2.52 Å and 2 Ta at 2.56 Å [cuboctahedron]"}, "shortest_distances_of_other_pairs_Å": {"Fe–Fe": 3.41, "Ta–Ta": 3.56, "Ta–Fe": 3.61}, "lowest_mixture_of_other_formulas": [{"formula": "FeNi3", "space_group": "Pm-3m", "share_of_atoms": 0.667, "formation_energy_eV_per_atom": -0.13, "structure_is_from": "the Materials Project"}, {"formula": "TaNi3", "space_group": "I4/mmm", "share_of_atoms": 0.333, "formation_energy_eV_per_atom": -0.341, "structure_is_from": "the Materials Project"}], "energy_above_that_mixture_meV_per_atom": 25}, "structure": {"cell": {"a": 3.564, "c": 10.631}, "sites": [["Ta", "1a", 0, 0, 0], ["Fe", "2g", 0, 0, 0.3398], ["Ni", "1c", 0.5, 0.5, 0], ["Ni", "2e", 0, 0.5, 0.5], ["Ni", "2h", 0.5, 0.5, 0.3362], ["Ni", "4i", 0, 0.5, 0.1728]], "relaxed_in": "r²SCAN", "before_relaxation": {"source": "a calculated one from the Alexandria database", "space_group": "P4/mmm", "cell": {"a": 3.598, "c": 10.738}, "sites": [["Ta", "1a", 0, 0, 0], ["Fe", "2g", 0, 0, 0.3399], ["Ni", "1c", 0.5, 0.5, 0], ["Ni", "2e", 0, 0.5, 0.5], ["Ni", "2h", 0.5, 0.5, 0.336], ["Ni", "4i", 0, 0.5, 0.1729]]}}, "notes_on_the_results": {"notes": ["The relaxed crystal is itself among the listed phases, one from Alexandria.", "The magnetic order is undecided, since the lowest states are too close to rank with confidence."]}, "run_times": {"relaxation_and_ground_state": ["The learned potential PET-OMat, first guess at the structure, which DFT may not use (12 atoms): 9 s on 4 vCPUs (AMD EPYC).", "r²SCAN single point, 7 runs (12 atoms): from 14 s (324 k-points, light settings) to 31 s (324 k-points, spin-polarised, light settings) on 4 vCPUs (AMD EPYC), summing to 2.6 min.", "r²SCAN single point, 13 runs (spin-polarised): from 14 s (24 atoms, 162 k-points, light settings) to 38 s (24 atoms, 392 k-points) on 16 vCPUs (AMD EPYC), summing to 4.3 min.", "r²SCAN relaxation (12 atoms, 288 k-points, spin-polarised, 5 steps): 16 s on 16 vCPUs (AMD EPYC).", "r²SCAN single point with band energies (24 atoms, 392 k-points, bands at 100 k-points, spin-polarised): 46 s on 16 vCPUs (AMD EPYC).", "r²SCAN single point with density of states (24 atoms, 98 k-points, 784-point k-mesh for the density of states, spin-polarised): 41 s on 16 vCPUs (AMD EPYC).", "r²SCAN+SOC single point with density of states (24 atoms, 98 k-points, 784-point k-mesh for the density of states): 4.1 min on 16 vCPUs (AMD EPYC).", "Together these used 2.9 vCPU-hours."]}}